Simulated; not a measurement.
{"formula": "K2CoV2O7", "space_group": "P-42_1m", "property": "orbital make-up of the electronic states", "method": {"name": "r²SCAN+U (U = 2.3 eV on Co and 1 eV on V), with Löwdin's projections of the states", "program": "our DFT code", "known_error": "In our tests on eleven compounds of Cr to Ni, VASP's U, which acts on other orbitals than our DFT code's, gave the d states 1 to 9 points more of the valence edge, in one made the lowest empty state another band's, and moved the d states' centre up by up to 0.4 eV and the anion's p down by up to 0.6 in the five where those were compared, while another choice of orbitals often changes a share by 10 to 60% of itself."}, "notes": ["Our DFT code projects the states on free atoms' orbitals, made orthogonal by Löwdin's method, and our own script averages over energy, so counts and shares are approximate.", "A shell's centre is the mean energy of the middle 80% of its filled states, over all its element's atoms, and its marks are the means around their 10% and 90% points. Its count includes its share of the bonds, so a formally empty shell has one too.", "What a shell has below the lowest energy that is counted, as in the 2s bands of N, O and F, is left out, so its count can be short.", "Energies are from the valence-band top, and states are counted down to −12 eV, or −17 for K 3p. A shell may have gaps between its marks, so its centre is a mean and needn't be a level. Weight in a distant band can pull a mark far out, and the centre too.", "The U lowers the filled states of the shell that it acts on and raises the empty ones, so these figures depend on its size.", "The shares of the highest filled and the lowest empty state are means over any states that are degenerate with them. Those within 0.3 eV can differ, since a flatter band nearby can outweigh that state.", "The rest of the states lies in shells that aren't named, such as most elements' outer s, or in no orbital, as between the atoms. Most metals' empty p shells aren't projected on, so their neighbours' counts and shares take in part of that weight.", "The remaining notes are on the crystal's structure and ground state.", "In our tests on oxides, the gap in r²SCAN with a U missed measured ones by 0.5 eV on average, and was about as often too wide as too narrow.", "r²SCAN+U can choose the wrong magnetic order, or give one to a crystal that really has none."], "caution": "The crystal's structure or ground state is in some doubt; see the notes after the results.", "structure": {"cell": {"a": 8.454, "c": 5.577}, "sites": [["K", "4e", 0.1606, 0.6606, 0.4907], ["Co", "2a", 0, 0, 0], ["V", "4e", 0.3576, 0.8576, 0.0513], ["O", "2c", 0, 0.5, 0.8432], ["O", "4e", 0.3545, 0.8545, 0.756], ["O", "8f", 0.089, 0.1796, 0.8276]], "relaxed_in": "r²SCAN+U (U = 2.3 eV on Co and 1 eV on V)", "starting_structure": "a calculated one from the Materials Project"}, "values": {"filled_shells": {"K 3p": {"electrons_per_atom": 6.0, "centre_eV": -11.94, "lower_mark_eV": -12.0, "upper_mark_eV": -11.9}, "Co 3d": {"electrons_per_atom": 7.1, "centre_eV": -2.59, "lower_mark_eV": -5.2, "upper_mark_eV": -0.3}, "V 3d": {"electrons_per_atom": 2.9, "centre_eV": -3.87, "lower_mark_eV": -5.1, "upper_mark_eV": -2.3}, "O 2p": {"electrons_per_atom": 4.9, "centre_eV": -2.96, "lower_mark_eV": -4.7, "upper_mark_eV": -1.4}}, "shares_within_0.3_eV_of_the_valence_band_top_percent": {"Co 3d": 69, "O 2p": 25, "V 3d": 5, "the rest": 1}, "shares_within_0.3_eV_of_the_conduction_band_bottom_percent": {"V 3d": 67, "O 2p": 24, "Co 3d": 5, "the rest": 4}, "shares_of_the_highest_filled_state_percent": {"Co 3d": 68, "O 2p": 25, "V 3d": 6, "the rest": 1}, "shares_of_the_lowest_empty_state_percent": {"V 3d": 65, "O 2p": 21, "Co 3d": 10, "the rest": 4}, "other_spins_edge_below_the_valence_band_top_eV": 0.32, "other_spins_edge_above_the_conduction_band_bottom_eV": 0.07, "top_and_bottom_have_opposite_spins": false}, "ground_state": {"method": "r²SCAN+U", "program": "our DFT code", "energy_above_hull_meV_per_atom": 0, "magnetic_order": "ferromagnetic", "kind_of_order_is_decided_in_this_method": false}, "notes_on_the_results": {"notes": ["The highest energy at which K 3p holds most of the states is −11.85 eV, and the next band begins 6.50 eV above that.", "The remaining notes are on the crystal's structure and ground state.", "The magnetic order is undecided, since the lowest states are too close to rank with confidence.", "The electrons with a U may settle in several states, and this is the lowest that a search found in this cell."]}, "run_times": {"this_property": ["Our DFT code, r²SCAN+U single point with density of states (24 atoms, 45 k-points, 490-point k-mesh for the density of states, spin-polarised): 1.8 min on 16 vCPUs (AMD EPYC)."]}}